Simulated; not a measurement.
{"formula": "C14H18Cl4MoN2", "space_group": "C2/m", "property": "magnetic ground state among collinear orders", "method": {"name": "r²SCAN+rVV10", "program": "dft", "known_error": "On insulators without a U in our tests, it told rightly whether a magnet has a net moment or is an antiferromagnet in 124 of 135, missed measured ordered moments by 0.4 μB on average, and gave an order to 9 of 22 that really have none. Its competing phases and elements may have used any of our builds. Put on one zero, their energies agreed within 0.13 meV per atom in nine of ten, but about one magnetic run in fifty ended in another state."}, "notes": ["The moments are spins alone, and a site's is that within a sphere whose radius is about 0.4 of its atom's shortest bond.", "Without a U, the gap in r²SCAN+rVV10 of a compound with moments on an open d shell can be several times too narrow."], "caution": "Some of these results are doubtful; see the notes after them.", "values": {"magnetic_order": "ferromagnetic", "kind_of_order_is_decided_in_this_method": false, "net_moment_μB_per_formula_unit": 2.0, "magnetisation_T": 0.057, "site_moments_μB": {"Mo": 1.18}, "list_of_orders": [{"order": "spins opposed in all of the Mo–Mo pairs at 7.03 Å, none at 7.26 Å and none at 8.87 Å", "energy_meV_per_magnetic_atom": -0.8}, {"order": "spins opposed in all of the Mo–Mo pairs at 7.03 Å, all at 7.26 Å and half at 8.87 Å", "energy_meV_per_magnetic_atom": -0.4}, {"order": "spins opposed in none of the Mo–Mo pairs at 7.03 Å, none at 7.26 Å and all at 8.87 Å", "energy_meV_per_magnetic_atom": -0.4}, {"order": "spins opposed in none of the Mo–Mo pairs at 7.03 Å, all at 7.26 Å and half at 8.87 Å", "energy_meV_per_magnetic_atom": -0.3}, {"order": "parallel spins", "energy_meV_per_magnetic_atom": 0}]}, "structure": {"cell": {"a": 16.191, "b": 7.256, "c": 7.031, "beta": 98.05}, "sites": [["N", "4i", 0.1202, 0, 0.1864], ["H", "4i", 0.0645, 0, 0.4338], ["H", "4i", 0.1884, 0, 0.9595], ["H", "4i", 0.1949, 0, 0.6542], ["H", "4i", 0.3258, 0, 0.1627], ["H", "4i", 0.4145, 0, 0.8509], ["H", "8j", 0.1081, 0.3808, 0.4827], ["H", "8j", 0.1805, 0.3779, 0.1864], ["Mo", "2a", 0, 0, 0], ["C", "4i", 0.1235, 0, 0.3783], ["C", "4i", 0.1931, 0, 0.1144], ["C", "4i", 0.1978, 0, 0.5016], ["C", "4i", 0.2694, 0, 0.2291], ["C", "4i", 0.2737, 0, 0.4295], ["C", "4i", 0.3519, 0, 0.7704], ["C", "4i", 0.3562, 0, 0.5561], ["Cl", "8j", 0.0482, 0.2283, 0.8053]], "relaxed_in": "r²SCAN+rVV10", "starting_structure": "a measured one from the Crystallography Open Database"}, "ground_state": {"method": "r²SCAN+rVV10", "program": "dft", "energy_above_hull_meV_per_atom": 139}, "notes_on_the_results": {"notes": ["By their coarse meshes of k-points, the list's energies can be several meV off.", "Its volume ends 7% smaller than in the measured structure from which it began. The calculation leaves out thermal and zero-point expansion.", "The magnetic order is undecided, since the lowest states are too close to rank with confidence. One of them has opposed spins and no net moment, and the values are for another. The spins lie 7.0 Å or more apart and hardly couple, so they would be paramagnetic at all but the lowest temperatures.", "No state is clearly lower than this one, of those found from seven collinear starts. The list's distances and energies, per Mo, are from rougher runs with fewer k-points, on the structure relaxed from parallel spins. With the full k-points, and relaxed only where that promised a gain, the best other state lies 0.8 meV per Mo lower. That is so slight that parallel spins are shown by convention. The gap depends on the order: in r²SCAN+rVV10 and on the same k-points, another state, with opposed spins and no net moment, has a gap that is 0.06 eV wider. In the rougher runs, an opposed order at −0.4 meV per Mo has a gap in r²SCAN+rVV10 that is 0.12 eV wider than parallel spins'. The list leaves out further states, from 0.0 up.", "Other spin states of Mo were relaxed from the one that is given, of a net 2 μB per Mo, with any net moment held. They kept its symmetry, so another distortion could lower them. The state without spin polarisation lies 1024 meV per Mo higher, and has no gap, so it may well need such a distortion. Holding a net 4 μB per Mo in place of 2 costs 2.0 eV with no atom moved, so that wasn't relaxed."]}}